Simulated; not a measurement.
{"formula": "BaScO3", "space_group": "Pm-3m", "property": "magnetocrystalline anisotropy and orbital moments", "method": {"name": "r²SCAN with spin–orbit coupling, by second variation with a local stand-in for r²SCAN's exchange–correlation kernel in the spins' response", "program": "dft", "known_error": "On 20 ferromagnetic metals in our tests, given their measured structures and orders, it had the measured easy direction for 15 and the anisotropy constant within a factor of two for 10, but another order can reverse its sign."}, "notes": ["These values belong to the calculated collinear order, which may well not be the real one, and another order would have others.", "The finest k-mesh has 500 points, with 52 empty bands and a smearing of 0.1 eV.", "By its cubic symmetry the crystal has no anisotropy of second order.", "The remaining notes are on the crystal's structure and ground state.", "Without a U, r²SCAN can turn an insulating oxide or halide with moments into a metal.", "r²SCAN can give a metal moments that are too large, or that the real one lacks, and can choose the wrong order."], "structure": {"cell": {"a": 4.177}, "sites": [["Ba", "1a", 0, 0, 0], ["Sc", "1b", 0.5, 0.5, 0.5], ["O", "3c", 0, 0.5, 0.5]], "relaxed_in": "r²SCAN", "starting_structure": "a calculated one from the Materials Project"}, "values": {"anisotropy_constant_MJ_per_m3": null}, "ground_state": {"method": "r²SCAN", "program": "dft", "energy_above_hull_meV_per_atom": 101, "magnetic_order": "ferromagnetic"}, "notes_on_the_results": {"notes": ["None of the figures below is given as a value, since it is an oxide or a halide that comes out as a metal, which is often false and then spoils the anisotropy.", "Spin–orbit coupling is added to the collinear state by second variation. In r²SCAN the spin moments within atomic spheres are Sc −0.03, O 0.34 μB. The net spin moment gives μ₀M = 0.16 T.", "Orbital moments within atomic spheres, in second variation, with the spins along a, and positive where parallel to the atom's spin: O 0.007 μB."]}, "run_times": {"this_property": ["r²SCAN single point with force-theorem magnetic anisotropy (5 atoms, 500 k-points, spin-polarised): 18 s on 4 vCPUs (AMD EPYC)."]}}